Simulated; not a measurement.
{"formula": "AgI", "space_group": "P6_3mc", "property": "the elastic constants, and the bulk, shear and Young's moduli, in a hybrid", "method": {"name": "small strains in a hybrid, starting from the crystal as relaxed in B3LYP", "program": "dft", "run_in": "B3LYP", "as_run": ["The DFT code strained the relaxed crystal in B3LYP. Its stresses are corrected for a coarse k-mesh by runs of r²SCAN."], "in_general": "The crystal is strained slightly along each independent direction, in the hybrid that relaxed it and its own magnetic order. Each cell's atoms are relaxed on a coarse k-mesh, and r²SCAN's change of stress on a fine one corrects for that, except in a magnetic or correlated insulator, or where a strain nearly closes r²SCAN's gap. The moduli are Hill's means at 0 K. The DFT code relaxes the crystal and each strained cell's atoms, and gives the stresses. Our own scripts combine them and fit the constants."}, "notes": ["The DFT code strained the relaxed crystal in B3LYP. Its stresses are corrected for a coarse k-mesh by runs of r²SCAN."], "structure": {"cell": {"a": 4.784, "c": 7.826}, "sites": [["Ag", "2b", "1/3", "2/3", 0], ["I", "2b", "1/3", "2/3", 0.3742]], "relaxed_in": "B3LYP", "starting_structure": "a measured one from the Crystallography Open Database"}, "values": {"bulk_modulus_in_GPa": 22, "shear_modulus_in_GPa": 6, "Young's_modulus_in_GPa": 17}, "notes_on_the_results": {"notes": ["Elastic constants in GPa (atoms relaxed under strains of about 1%, x along a and y in the plane of a and b): C₁₁ = 30.5, C₁₂ = 18.6, C₁₃ = 15.7, C₃₃ = 35.8, C₄₄ = 5.4.", "A polycrystal, by Hill's mean: bulk modulus 21.9 GPa, shear modulus 6.3 GPa, Young's modulus 17.3 GPa, Poisson's ratio 0.37.", "Held at the hybrid's lattice and not its own, and with its atoms relaxed, r²SCAN gives a bulk modulus of 17.9 GPa and a shear modulus of 6.5 GPa."]}, "run_times": {"this_calculation": ["r²SCAN relaxation in a fixed cell for the elastic constants, 5 runs (4 atoms, 144 k-points, 3 steps): 26 to 56 s each on 4 vCPUs (Intel Xeon), summing to 3.2 min.", "B3LYP relaxation in a fixed cell for the elastic constants, 4 runs (4 atoms, 48 k-points, 2 steps): 13 to 58 s each on 16 vCPUs, summing to 2.3 min.", "r²SCAN single point for the elastic constants, 8 runs (4 atoms): from 3 s (48 k-points) to 11 s (144 k-points) on 4 vCPUs (Intel Xeon), summing to 48 s.", "Together these used 52 vCPU-minutes."]}}